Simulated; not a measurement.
{"formula": "ZnMn2O4", "space_group": "Fddd", "property": "relaxed structure and formation energy", "method": {"name": "r²SCAN+U (U = 1.7 eV on Mn)", "program": "dft", "known_error": "On oxides and halides with a U in our tests, it missed measured formation enthalpies by 0.03 eV per atom and volumes by 1% on average. Its competing phases and elements may have used any of our builds. Put on one zero, their energies agreed within 0.13 meV per atom in nine of ten, but about one magnetic run in fifty ended in another state."}, "notes": ["A learned potential took the relaxation's first steps, and DFT finished it. No distortion of lower symmetry was looked for, except any that an order of spins or orbitals brings, so the crystal may be unstable against one.", "The hull is built from a list of measured and predicted phases of these elements, in the same method. Most of those were relaxed by a learned potential and then loosely by DFT, which in a few left the potential's cell as it was.", "The energies of the metals with a U, and of O₂, F₂ and Cl₂, each have a shift that is fitted to measured formation enthalpies.", "The formation energy is relative to hcp Zn, Mn's fitted energy and O₂'s fitted energy.", "The relaxed crystal is itself among the listed phases, one from the Materials Project.", "In our tests on oxides, the gap in r²SCAN with a U missed measured ones by 0.5 eV on average, and was about as often too wide as too narrow.", "r²SCAN+U can choose the wrong magnetic order, or give one to a crystal that really has none.", "With a U, an order of the d orbitals can distort a crystal far more than it really does."], "caution": "Some of these results are doubtful; see the notes after them.", "values": {"formation_energy_eV_per_atom": -1.97, "energy_above_hull_meV_per_atom": 0, "band_gap_eV": 1.48, "gap_is_direct": false, "least_direct_gap_eV": 1.56, "density_g_per_cm3": 5.24, "volume_Å3_per_atom": 10.83, "magnetic_order": "antiferromagnetic", "kind_of_order_is_decided_in_this_method": true, "net_moment_μB_per_formula_unit": 0.0, "dimensions_of_bonding": 3, "is_polar": false, "nearest_neighbours_Å": {"Mn–O": 1.92, "Zn–O": 1.97}, "neighbours": {"Zn": "4 O at 1.97 Å [ZnO₄ tetrahedron, angles 105 to 112°]", "Mn": "6 O (2 at 1.92, 2 at 1.93 and 2 at 2.28 Å) [MnO₆ octahedron, uneven bonds, angles 84 to 96°]", "O": "3 Mn (1 at 1.92, 1 at 1.93 and 1 at 2.28 Å) and 1 Zn at 1.97 Å"}, "shortest_distances_of_other_pairs_Å": {"Mn–Mn": 2.86, "Zn–Mn": 3.39, "Zn–Zn": 3.68}, "lowest_mixture_of_other_formulas": [{"formula": "Zn3Mn9O16", "space_group": "P-4m2", "share_of_atoms": 0.8, "formation_energy_eV_per_atom": -1.992, "structure_is_from": "the Materials Project"}, {"formula": "Zn2MnO4", "space_group": "P4_322", "share_of_atoms": 0.2, "formation_energy_eV_per_atom": -1.81, "structure_is_by_analogy": true}], "energy_above_that_mixture_meV_per_atom": -14}, "measured": ["Measured at an unlisted temperature, in space group I4_1/amd: a = 5.722 Å and c = 9.236 Å (Annales de Chimie, page 301, 1972; COD 9012842). The relaxed volume is 0.3% larger. The relaxed crystal is less symmetric than the measured one: its cell's shape differs by strains of up to 0.5%, and its atoms are displaced by up to 0.06 Å.", "The measured magnetic order is antiferromagnetic, two-dimensional, with k = (0.526, 1, 0), down to 0.3 K, by neutron diffraction, on a single crystal and a powder (Disseler et al., Scientific Reports, 2015).", "The measured Néel temperature is 64.5 K, for two-dimensional order, by neutron diffraction, on a single crystal (Disseler et al., Scientific Reports, 2015).", "The measured standard entropy is 21.39 J/(K·mol of atoms), at 298 K (assessed by Robie and Hemingway, U.S. Geological Survey Bulletin 2131, 1995).", "The measured highest Raman-active phonon that isn't an LO mode is 679 cm⁻¹, at room temperature, by Raman scattering, on grains segregated in a Mn-doped ZnO ceramic (Almeida Lage et al., arXiv:2009.14778, 2020).", "A real order can be non-collinear, or repeat over a longer distance than any of the few arrangements that are calculated.", "Measured on ZnMn2O4 (spinel, I41/amd): band gap 1.7 eV (p-type).", "Measured on ZnMn2O4 (hetaerolite, I41/amd): density 5.2 g/cm³.", "Measured on ZnMn2O4 (hetaerolite, tetragonal, I41/amd): density 5.18 g/cm³ (specific gravity of mineral).", "Measured on ZnMn2O4 (hetaerolite, I41/amd): formation enthalpy -1337 kJ/mol, or -1.9796 eV/atom (298.15 K).", "Measured on ZnMn2O4 (hetaerolite, I41/amd): formation enthalpy -1337 kJ/mol (298.15 K).", "Measured on Mn2ZnO4 (I41/amd): volume 10.80 Å³/atom (diffraction)."], "structure": {"origin_choice": 2, "cell": {"a": 8.056, "b": 8.125, "c": 9.265}, "sites": [["Zn", "8a", 0.125, 0.125, 0.125], ["Mn", "16d", 0.5, 0.5, 0.5], ["O", "32h", 0.0115, 0.0123, 0.7454]], "relaxed_in": "r²SCAN+U (U = 1.7 eV on Mn)", "before_relaxation": {"source": "a calculated one from the Materials Project", "space_group": "Fd-3m", "origin_choice": 2, "cell": {"a": 8.596}, "sites": [["Zn", "8a", 0.125, 0.125, 0.125], ["Mn", "16d", 0.5, 0.5, 0.5], ["O", "32e", 0.2609, 0.2609, 0.2609]]}}, "notes_on_the_results": {"notes": ["The crystal's structure is within 0.1 Å of space group I4_1/amd.", "The crystal's relaxation began in space group Fd-3m with 14 atoms in the primitive cell, and didn't keep that symmetry.", "Through its 4 O, Zn shares corners with 12 Mn. Through its 6 O, Mn shares edges with 6 Mn, and corners with 6 Zn.", "Another structure of this formula, one from the Materials Project in space group I4_1/a, lies 19 meV per atom above the crystal.", "Occupations of the d shells' natural orbitals, out of 1 for each spin, with U = 1.7 eV on Mn: Mn, majority 1.00 × 2, 0.99, 0.98, 0.46 and minority 0.26, 0.14, 0.09, 0.07 × 2.", "The electrons with a U may settle in several states, and this is the lowest that a search found in this cell. The orbitals with a U have less symmetry than the starting structure, and the atoms were free to follow.", "The band gap is indirect, from a point near k = (0, 0.57, 0.4) to a point near k = (0, 0.95, 0.55). The least direct gap lies at a point near k = (0, 0.93, 0.5). Here k is in the reciprocal axes of the conventional cell."]}, "run_times": {"relaxation_and_ground_state": ["The learned potential PET-OMat, first guess at the structure, which DFT may not use (14 atoms): 9 s on 4 vCPUs (AMD EPYC).", "r²SCAN+U single point, 22 runs (spin-polarised): from 9 s (14 atoms, 75 k-points) to 51 s (14 atoms, 6×6×6 k-mesh, light settings) on 4 vCPUs, summing to 10 min.", "r²SCAN+U single point, 3 runs (spin-polarised): from 11 s (28 atoms, 108 k-points, light settings) to 24 s (14 atoms, 245 k-points) on 16 vCPUs, summing to 47 s.", "r²SCAN+U search for the lowest filling of the orbitals, 3 runs (14 atoms, 16 k-points, spin-polarised, light settings): 16 s to 2.3 min each on 4 vCPUs (Intel Xeon), summing to 2.9 min.", "r²SCAN+U relaxation, 5 runs (14 atoms, spin-polarised): from 8 s (4×4×4 k-mesh, 4 steps) to 15 s (7×7×7 k-mesh, 2 steps) on 16 vCPUs, summing to 62 s.", "r²SCAN+U single point with band energies, 3 runs (14 atoms, 245 k-points, spin-polarised): from 10 s (bands at 90 k-points) to 14 s (bands at 30 k-points) on 16 vCPUs, summing to 36 s.", "Together these used 93 vCPU-minutes."]}}